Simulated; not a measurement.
{"formula": "Sc5Pt2Sb", "space_group": "I4/mcm", "property": "optical response and colour of a metal", "method": {"name": "r²SCAN", "program": "dft", "known_error": "In our tests on 21 metals, its reflectance near 633 nm missed the measured one by 4 percentage points in the median, but by 19 to 28 in copper, TiN and AuAl₂, and in an earlier test by 38 in VN."}, "notes": ["The spectrum is that of independent particles, without local fields or spin–orbit coupling. The free electrons' damping isn't calculated, but taken as 0.1 eV. The transitions between bands are smeared by 0.1 eV, and their lifetimes, which would smooth peaks and dips, are left out.", "A reflectance is a flat surface's at normal incidence, and the colour is that of its mirror reflection in daylight. They and ε are means over polarisations. The film is free-standing and has that mean ε, and the sunlight is AM1.5G. The sphere is far smaller than the wavelength, and a value for a range is a mean over photon energy. The dip is the lowest clear local minimum from 390 to 750 nm, and its place is only rough.", "The lowest plasmon is taken as the first energy at which ε₁ rises through zero with an ε₂ under 2, or under 5 if that zero is sharp. The strongest peak of energy loss can lie far higher. Over 8 eV ε₁ often grazes zero, so the plasmon can be many eV wide, and another zero could have counted. Its energy hasn't been tested against measurement."], "structure": {"cell": {"a": 7.233, "c": 12.905}, "sites": [["Sc", "4c", 0, 0, 0], ["Sc", "16l", 0.155, 0.655, 0.1413], ["Pt", "8h", 0.3596, 0.8596, 0], ["Sb", "4a", 0, 0, 0.25]], "relaxed_in": "r²SCAN", "starting_structure": "a calculated one, made by putting other elements into a structure from the Materials Project or the Crystallography Open Database and relaxing it with the learned potential PET-OMat"}, "values": {"unscreened_plasma_energy_of_free_electrons_eV": 1.65, "least_unscreened_plasma_energy_over_polarisations_eV": 1.43, "polarisation_of_plasmon_and_onset": "along c", "lowest_plasmon_eV": 13.86, "interband_onset_eV": null, "reflectance_percent": {"450 nm": 38, "550 nm": 40, "633 nm": 51, "650 nm": 52}, "permittivity_at_633_nm": {"ε1": -2.8, "ε2": 13}, "dip_in_reflectance": {"wavelength_nm": 510, "reflectance_percent": 35}, "interband_ε2": {"0.5 eV": 68, "0.75 eV": 48, "1 eV": 37, "1.25 eV": 28, "1.5 eV": 21, "2 eV": 12, "3 eV": 13, "5 eV": 8.5}, "plasmonic_quality_−ε1/ε2_at_633_nm": 0.21, "colour_CIELAB": {"L*": 70, "a*": 9, "b*": 5, "C*": 11}, "sunlight_absorbed_by_an_opaque_piece_percent": 47, "daylight_through_a_10_nm_film_percent": 41, "width_of_hyperbolic_range_eV": 0.0, "absorption_of_a_small_sphere_in_water_um2_per_um3": {"400 to 700 nm": 17, "700 to 1350 nm": 6.2}, "mean_interband_ε2_from_800_to_2500_nm": 37}, "ground_state": {"method": "r²SCAN", "program": "dft", "energy_above_hull_meV_per_atom": 24, "magnetic_order": "none"}, "notes_on_the_results": {"notes": ["The free electrons' plasma energy is 1.65 eV (1.4 across c and 2.0 along c). The plasmon is given for light polarised along c, where the crystal conducts best. That polarisation's ε₁ first rises through zero at 0.69 eV, but with an ε₂ of 40 that is too damped to count as a plasmon. The lowest zero that is sharp, or has little loss, is the plasmon at 13.86 eV.", "Up to 8 eV, the mean ε₂ of the transitions between bands has a local peak of 15 at 3.2 eV. For light polarised along c, the ε₂ of the transitions between bands is already over 1 at 0.3 eV, the lowest energy that is looked at, so no onset is given. A clear window, in which it stays under 1 just above the plasmon, is looked for only where the plasmon lies under 5 eV.", "At 633 nm, depending on the polarisation, it reflects 48% across c and 57% along c, a contrast of 8 points by the unrounded values.", "Between 0.5 and 5 eV, a small sphere of it in water absorbs with its most prominent peak at 2.26 eV, where its cross-section for each volume is 22 μm² per μm³ and ε is −1.8 + 8.7i for the polarisation that absorbs most. By 5 eV that cross-section has risen further, to 59. The sphere's plasmon needs ε₁ near −3.5 and a small ε₂.", "From 4.30 eV to 5.14 eV, ε₁ is negative for one polarisation and positive for another, and that is the widest of several such stretches. But to count as hyperbolic it has to be larger in size than ε₂ in both, and no such range is 0.05 eV wide. Within that stretch it comes nearest at 4.72 eV, where ε is −3.4 + 10i across c and 1.1 + 8.7i along c."]}, "run_times": {"this_property": ["r²SCAN single point with independent-particle optics (16 atoms, 200 k-points, 100-point k-mesh for the optics, 273 bands, k·p interpolation between the k-points): 5.8 min on 4 vCPUs (Intel Xeon)."]}}